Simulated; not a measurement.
{"formula": "Cs3BeF5", "space_group": "I4/mcm", "property": "effective masses", "method": {"name": "r²SCAN without spin–orbit coupling or phonons, as the bare bands' conductivity masses, averaged over each edge's carriers at 300 K", "program": "The DFT code and BoltzTraP2 26.3.1", "known_error": "In our tests against HSE06 with spin–orbit coupling, r²SCAN's mean masses were 8% off for the electrons of 12 semiconductors and 13% off for the holes of nine, which were mostly too light."}, "notes": ["A carrier's mass is the harmonic mean over directions.", "The distance to the next band is the least at one k-point, among the states within 0.1 eV of the edge.", "The remaining notes are on the crystal's structure and ground state.", "The gap of a halide in r²SCAN is typically 25 to 35% too narrow, by our tests."], "values": {"electron_mass_mₑ": 0.47, "electron_masses_by_direction_mₑ": {"in the ab plane": 0.48, "along c": 0.44}, "electron_density_of_states_mass_mₑ": 0.46, "effective_density_of_conduction_states_at_300_K_per_cm3": 7.8e+18, "conduction_bottom_at": "Γ", "distance_to_the_next_conduction_band_eV": 0.85, "hole_mass_mₑ": 2.7, "hole_masses_by_direction_mₑ": {"in the ab plane": 2.3, "along c": 4.0}, "hole_density_of_states_mass_mₑ": 17, "effective_density_of_valence_states_at_300_K_per_cm3": 1.7e+21, "valence_top_at": "Γ", "distance_to_the_next_valence_band_eV": 0.0}, "structure": {"cell": {"a": 7.917, "c": 11.77}, "sites": [["Cs", "4a", 0, 0, 0.25], ["Cs", "8h", 0.1804, 0.6804, 0], ["Be", "4b", 0, 0.5, 0.25], ["F", "4c", 0, 0, 0], ["F", "16l", 0.1135, 0.6135, 0.3272]], "relaxed_in": "r²SCAN", "starting_structure": "a calculated one from the Alexandria database"}, "ground_state": {"method": "r²SCAN", "program": "dft", "energy_above_hull_meV_per_atom": 0, "magnetic_order": "none"}, "notes_on_the_results": {"notes": ["Two bands meet at the valence top, to within 5 meV."]}, "run_times": {"this_property": ["r²SCAN single point with band energies, 2 runs (18 atoms, 3×3×3 k-mesh): 6 s (bands at 1 k-point) and 12 s (bands at 22 k-points) on 4 vCPUs.", "r²SCAN single point with band energies, 5 runs (18 atoms, 3×3×3 k-mesh): from 11 s (bands at 120 k-points) to 17 s (bands at 320 k-points) on 16 vCPUs, summing to 70 s.", "BoltzTraP2, band interpolation and Boltzmann transport (18 atoms, 7 bands, 648 irreducible k-points): 10 s on 4 vCPUs (Intel Xeon).", "Together these used 21 vCPU-minutes."]}}